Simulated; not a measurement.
{"formula": "LaRu3Si2", "space_group": "P6/mmm", "property": "pair of antisites", "of": {"defect": "La and Ru on each other's sites", "ends_as": "another defect, in which an exchanged atom lies far from the site that it was given", "charge": 0}, "method": {"name": "r²SCAN supercell, relaxed in a fixed cell", "program": "dft", "known_error": "It wasn't checked against measurement; in our tests larger cells changed it by up to 0.52 eV, and may change it by more where the two atoms aren't neighbours or leave their sites."}, "notes": ["Two nearby atoms of unlike elements, from among La, Ru and Si, were exchanged in a supercell of 54 atoms that repeats every 9.8 Å, and all atoms were relaxed in the fixed cell."], "caution": "Some of these results are doubtful; see the notes after them.", "values": {"energy_to_exchange_two_nearby_atoms_eV": 2.82}, "structure": {"cell": {"a": 5.936, "c": 3.277}, "sites": [["La", "1a", 0, 0, 0], ["Ru", "3g", 0.5, 0, 0.5], ["Si", "2c", "1/3", "2/3", 0]], "relaxed_in": "r²SCAN", "starting_structure": "a calculated one from the Materials Project"}, "ground_state": {"method": "r²SCAN", "program": "dft", "energy_above_hull_meV_per_atom": 94, "magnetic_order": "none"}, "notes_on_the_results": {"notes": ["The cheapest pair that stays exchanged is La–Ru (5.40 Å), whose exchange takes 2.82 eV.", "The exchanged Ru ends 1.3 Å from the site that it was given, so the energy is that of what the swap turns into, and not of a plain pair of antisites. The distances that shorten by 0.4 Å or more, to under 3.6 Å, are 1 La–Ru from 3.28 to 2.36 Å, 2 Ru–Ru from 3.39 to 2.55 Å, 2 Ru–Si from 3.43 to 2.26 Å, 2 Ru–Si from 3.43 to 2.48 Å, 4 Ru–Ru from 3.39 to 2.95 Å, 2 La–Ru from 4.42 to 3.55 Å and 12 more, which may include new bonds. In all, 1 Ru, 1 La and 2 Si move by 1.2 to 1.9 Å.", "A learned potential (PET-OMat) gave DFT its first guesses. It also pushed the atoms around this pair to look for other minima, and the lowest that it reached in that way led DFT to the form that counts. Also relaxed: Ru–Si (2.37 Å), 1.12 eV higher. La–Si (3.43 Å) and La–Ru (3.39 Å) don't count, since on relaxing one of the two atoms goes back to its own site. Further pairs were relaxed only with that potential, which puts La–Ru (5.74 Å) and La–Si (4.74 Å) higher, though it can misrank them."]}, "run_times": {"this_property": ["The learned potential PET-OMat, relaxations of a supercell with an antisite pair, 2 runs (54 atoms, 3 defect positions): 34 to 67 s each on 16 vCPUs (AMD EPYC).", "r²SCAN relaxation in a fixed cell, 7 runs (54 atoms, 3×3×3 k-mesh): from 85 s (7 steps) to 4.0 min (19 steps) on 16 vCPUs, summing to 17 min.", "r²SCAN single point, 12 runs (54 atoms): from 76 s (3×3×3 k-mesh, spin-polarised) to 5.2 min (6×6×6 k-mesh) on 16 vCPUs, summing to 31 min.", "r²SCAN single point, 2 runs (6 atoms): 6 s (243 k-points) and 16 s (1,944 k-points) on 4 vCPUs (Intel Xeon).", "Together these used 13 vCPU-hours.", "Its runs, timed or not, include those on the perfect crystal."]}}